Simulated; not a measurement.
{"formula": "CsGdCdSe3", "space_group": "Cmcm", "property": "the band gap in LAK, TASK, mTASK or HLE17, semilocal stand-ins for a hybrid", "method": {"name": "a meta-GGA made for gaps, starting from the crystal as relaxed in r²SCAN+rVV10", "program": "VASP 6.6.1", "settings": {"functional": "mTASK"}, "in_general": "Each meta-GGA is self-consistent on the ground state's structure and magnetic order, without spin–orbit coupling. In our tests against measured gaps, mean errors for s–p semiconductors and wide-gap insulators were: TASK +0.1 and −0.5 eV, mTASK +0.4 and +0.5, LAK −0.2 and −2.4, HLE17 −0.3 and −1.7, and r²SCAN −0.6 and −2.5. All were low for oxides with empty d shells, and TASK averaged −0.7 in oxides and fluorides. VASP gives the levels, and our own scripts find the band edges. Any check in GPAW calls Libxc through a wrapper of our own for LAK and HLE17, and makes some of its PAW files afresh."}, "structure": {"cell": {"a": 4.281, "b": 15.797, "c": 11.156}, "sites": [["Cs", "4c", 0, 0.2571, 0.25], ["Gd", "4a", 0, 0, 0], ["Cd", "4c", 0, 0.5423, 0.25], ["Se", "4c", 0, 0.9403, 0.25], ["Se", "8f", 0, 0.3782, 0.5463]], "relaxed_in": "r²SCAN+rVV10", "starting_structure": "a measured one from the Crystallography Open Database"}, "values": {"band_gap_in_mTASK_in_eV": null, "excess_of_the_least_direct_gap_over_the_band_gap_in_mTASK_in_eV": null}, "notes_on_the_results": {"notes": ["Band gap in mTASK, by VASP, on the structure and in the magnetic order that r²SCAN+rVV10 gave: not settled, since the electrons did not reach self-consistency. VASP's last run ended with a residual of 0.0723 in the density, where under 0.02 is needed."]}, "run_times": {"this_calculation": ["VASP, mTASK ground state and band-edge search, including its r²SCAN start, with its SCF unconverged (24 atoms, 12 k-points, spin-polarised): 2.5 h on 16 vCPUs (Intel Xeon)."]}}